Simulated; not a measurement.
{"formula": "CrGeSe3", "space_group": "R-3", "property": "lattice thermal conductivity", "of": {"temperature_K": 300}, "method": {"name": "the phonons' Boltzmann equation with three-phonon, four-phonon and isotope scattering but none by spins, and wave-like tunnelling between branches, on forces from r²SCAN+rVV10", "program": "The DFT code, phono3py 4.13 and FourPhonon 1.3, with our own scripts for the force constants", "known_error": "In our test of r²SCAN+rVV10 near 300 K on 14 crystals of layers or chains, and none of molecules, it was typically a factor of 1.4 from the measured value, and mostly too high. None of those was a metal or a magnet, or held hydrogen."}, "notes": ["The conductivity is a mean over directions, for the perfect lattice as it is at 0 K, whether or not that survives to this temperature.", "The force constants were fitted to the forces in 142 randomly displaced supercells, with Born charges found by perturbation theory with PBEsol+U, on the crystal as relaxed in that, with a U of 2.8 eV on Cr.", "Across weak bonds the value is the least sure: in three layered crystals, other random supercells moved it by 11 to 24%, and the ratio of the best direction to the worst by up to 37%.", "The forces are those of the ferromagnetic state that was calculated, at 0 K. Heat that the spins carry is left out, and so is their scattering of phonons. That scattering would lower the lattice's part, above all where the spins are disordered. In our test at 300 K, MnF₂, MnO and MnTe, and NiO and Fe₂O₃ with a U, came out at 0.7 to 1.4 times their measured conductivities, but Cr₂O₃ at 3.4 times.", "The strongest bonds set the cubic forces' share, which says little of a loosely held atom.", "The carriers' medians are weighted by the heat that each mode carries, and that of the free path needn't be the product of the other two. These medians follow whichever modes still carry the heat, so more scattering can raise them.", "The carriers' speed along a direction is only its part that way, and the figures that name no direction are of the mean.", "Branches are counted from the lowest at each wavevector.", "The phonons' mesh has 1,089 wavevectors, and a listed mode's share of the heat is that of all its equivalent wavevectors together. The modes nearest Γ also stand for the longer waves that the mesh misses, so their shares, and those of the lowest frequencies, depend on the mesh.", "Tunnelling between branches is in the conductivity, and is left out of the shares of the heat and of the medians.", "The grains' walls are taken to scatter every phonon. The values by axis within one grain include tunnelling.", "The crystal is taken as perfectly ordered, and any mixing of its elements on one kind of site, as in a solid solution, would usually lower the conductivity, and greatly if their masses differ widely.", "The heat capacity and the diffusivity too are the vibrations' alone.", "Wavevectors q are in the reciprocal axes of the conventional cell.", "The remaining notes are on the crystal's structure and ground state.", "Without a U, the gap in r²SCAN+rVV10 of a compound with moments on an open d shell can be several times too narrow.", "r²SCAN+rVV10 can choose the wrong magnetic order, or give one to a crystal that really has none."], "values": {"conductivity_W_per_m_K": 14, "conductivity_by_axis_W_per_m_K": {"a": 19, "b": 19, "c": 2.0}, "isotopically_pure_conductivity_W_per_m_K": 14, "conductivity_in_100_nm_grains_W_per_m_K": 5.9, "conductivity_by_axis_within_one_100_nm_grain_W_per_m_K": {"a": 8.4, "b": 8.4, "c": 0.81}, "frequency_below_which_heat_is_carried_in_100_nm_grains_cm-1": {"50%": 56, "90%": 101}, "percent_of_heat_by_the_lowest_three_branches_in_100_nm_grains": 82, "lattice_thermal_diffusivity_mm2_per_s": 7.9, "isochoric_heat_capacity_MJ_per_m3_K": 1.72, "heat_carriers": {"median_free_path_nm": 130, "median_speed_km_per_s": 2.6, "median_lifetime_ps": 40, "percent_of_heat_capacity_that_carries_half_the_heat": 1.3}, "heat_carriers_along_the_best_direction": {"median_speed_km_per_s": 2.3, "median_lifetime_ps": 38, "percent_of_heat_capacity_that_carries_half_the_heat": 0.84}, "heat_carriers_along_the_worst_direction": {"median_speed_km_per_s": 1.4, "median_lifetime_ps": 77, "percent_of_heat_capacity_that_carries_half_the_heat": 0.11}, "frequency_below_which_heat_is_carried_cm-1": {"50%": 47, "90%": 78}, "percent_of_heat_by_frequency_cm-1": {"0 to 20": 11, "20 to 40": 29, "40 to 60": 30, "60 to 80": 19, "80 to 100": 4, "100 to 120": 4, "over 120": 1}, "percent_of_heat_by_branch": {"1": 21, "2": 33, "3": 36, "4": 3, "5": 1, "6": 3, "7 to 30": 3}, "modes_that_carry_the_most_heat": [{"branch": 3, "at": "q = (1/11, 0, 0)", "equivalent_wavevectors": 6, "frequency_cm-1": 27, "speed_km_per_s": 4.8, "lifetime_ps": 140, "percent_of_heat": 4.5}, {"branch": 2, "at": "q = (1/11, 0, 0)", "equivalent_wavevectors": 6, "frequency_cm-1": 17, "speed_km_per_s": 3.0, "lifetime_ps": 240, "percent_of_heat": 3.1}, {"branch": 3, "at": "q = (1/11, 0, 1/3)", "equivalent_wavevectors": 6, "frequency_cm-1": 29, "speed_km_per_s": 4.5, "lifetime_ps": 120, "percent_of_heat": 3.1}, {"branch": 3, "at": "q = (0, 1/11, 1/3)", "equivalent_wavevectors": 6, "frequency_cm-1": 29, "speed_km_per_s": 4.5, "lifetime_ps": 120, "percent_of_heat": 3.0}, {"branch": 2, "at": "q = (0, 1/11, 1/3)", "equivalent_wavevectors": 6, "frequency_cm-1": 18, "speed_km_per_s": 2.9, "lifetime_ps": 180, "percent_of_heat": 1.9}, {"branch": 2, "at": "q = (1/11, 0, 1/3)", "equivalent_wavevectors": 6, "frequency_cm-1": 18, "speed_km_per_s": 2.9, "lifetime_ps": 160, "percent_of_heat": 1.8}, {"branch": 3, "at": "q = (2/11, −1/11, 1/3)", "equivalent_wavevectors": 6, "frequency_cm-1": 46, "speed_km_per_s": 4.5, "lifetime_ps": 67, "percent_of_heat": 1.4}, {"branch": 3, "at": "q = (1/11, 1/11, 0)", "equivalent_wavevectors": 6, "frequency_cm-1": 46, "speed_km_per_s": 4.6, "lifetime_ps": 57, "percent_of_heat": 1.3}], "heat_capacity_weighted_anharmonic_linewidth_percent_of_frequency": 0.67, "cubic_forces_at_classical_thermal_displacements_percent_of_harmonic": 16, "four_phonon_percent_of_heat_carrying_phonons_scattering": 3, "tunnelling_percent_of_conductivity": 1}, "structure": {"cell": {"a": 6.327, "c": 19.471}, "sites": [["Cr", "6c", 0, 0, 0.1661], ["Ge", "6c", 0, 0, 0.4401], ["Se", "18f", 0.0022, 0.3693, 0.4169]], "relaxed_in": "r²SCAN+rVV10", "starting_structure": "a guess, made by putting other elements into another crystal's structure, and relaxing or resizing it with learned potentials"}, "ground_state": {"method": "r²SCAN+rVV10", "program": "dft", "energy_above_hull_meV_per_atom": 0, "magnetic_order": "ferromagnetic"}, "notes_on_the_results": {"notes": ["The conductivity would be 4% higher without four-phonon scattering, and 7% lower in the relaxation-time approximation.", "Our own correction for the longest sound waves, which phono3py's mesh samples poorly, gives 9% of the conductivity.", "By the fitted force constants, the lowest optical mode at Γ is 90 cm⁻¹, moving the atoms mostly along c, with 64% of its kinetic energy on Ge and 26% on Se; and the lowest mode of the waves that double the cell, at q = (0, 0, 3/2), is 22 cm⁻¹, moving the atoms mostly perpendicular to c, with 65% of its kinetic energy on Se, 20% on Ge and 15% on Cr. Under 40 cm⁻¹ the fit can be off by tens of cm⁻¹, and can hide a weak instability. A mode can be low because its atoms are heavy, so these shares needn't show which atom is held most loosely.", "A separate calculation of its harmonic spectrum, by frozen waves, found no imaginary mode at its own wavevectors."]}, "run_times": {"this_property": ["Drawing of randomly displaced supercells: 2 s on 4 vCPUs (AMD EPYC).", "r²SCAN+rVV10 single point, 146 runs (spin-polarised): from 10 s (30 atoms, 12 k-points) to 74 s (50 atoms, 18 k-points) on 16 vCPUs (AMD EPYC), summing to 67 min.", "PBEsol+U single point, 2 runs (10 atoms, spin-polarised): 9 s (50 k-points) and 22 s (200 k-points) on 4 vCPUs (AMD EPYC).", "PBEsol+U relaxation, 2 runs (10 atoms, spin-polarised): 9 s (196 k-points, 2 steps) and 14 s (98 k-points, 8 steps) on 16 vCPUs (AMD EPYC).", "PBEsol+U single point with band energies (10 atoms, 196 k-points, bands at 114 k-points, spin-polarised): 17 s on 16 vCPUs (AMD EPYC).", "PBEsol+U single point with band energies, 2 runs (10 atoms, 196 k-points, spin-polarised): 26 s (bands at 30 k-points) and 28 s (bands at 33 k-points) on 4 vCPUs (AMD EPYC).", "PBEsol+U DFPT permittivity and Born charges with their ground state (10 atoms, 100 k-points, further k-points of its own for the field's response, spin-polarised): 97 s on 16 vCPUs (AMD EPYC).", "phono3py and FourPhonon, phonon Boltzmann transport with three-phonon scattering and randomly sampled four-phonon processes, after a fit of force constants to given forces (10 atoms, 1,089 three-phonon q-points): 3.9 min on 16 vCPUs (AMD EPYC).", "Together these used 20 vCPU-hours."]}}